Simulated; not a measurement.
{"film": "amorphous Ga–Zn oxide (Ga:Zn = 1:1)", "defect": "an oxygen vacancy", "method": "Plane-wave PAW DFT in VASP 6.6.1, with the potentials In_d, Ga_d_GW, Zn, O and H, at 450 eV, in a periodic amorphous cell of about 72 metal atoms, made self-consistent at the one k-point (¼, ¼, ¼). Each run begins with a rough one in PBEsol, which in a charged cell gives a BRMIX warning, as it starts from neutral atoms. Every run is a single point at a structure that r²SCAN relaxed in our DFT code, in a cell that a learned potential had quenched. A defect's structure is a minimum from a search about one site. It needn't be the lowest there, nor its charge the stable one. The cell has one defect for about 100 O, and a uniform background cancels any charge. Its O are matched to the perfect film's by the least movement, which also names any vacant site, and a distance from the defect is from the nearest of that site and its H. The O K edge is the absorption of X-rays by one O's 1s electron, in the dipole approximation, as the mean of three polarisations. The cell is made self-consistent, without spin, with a whole 1s electron or half of one taken from that O and from the cell, in the meta-GGA r²SCAN or LAK. With that density held, the empty levels are found at four special k-points. A line's energy is its level, plus the cost in total energy of the whole hole in the same functional, plus one constant for each method, which puts crystalline ZnO's highest peak at 537.6 eV, the median of seven published spectra, which span 1.1 eV. Lines are Gaussians, 1 eV wide at half height, and there are no vibrations or excitations of a second electron. Everything is for 528 to 548 eV. The edge is where the cross-section first reaches 0.25 Mb, the mean energy is weighted by it, and a peak is a maximum that stands out by 3% of the highest. An initial-state shift is the depth of r²SCAN's 1s level with no hole, less the mean in the perfect cell. For that, the levels of the half of the atoms that lie furthest from the defect are aligned with the perfect cell's. The O is the hydroxyl's, or at a vacancy the one within 4 Å whose level the vacancy changes most, up or down. It's compared with the O at the same site of the perfect film. A film's spectrum would be the mean over all its O. The initial-state shifts aren't corrected for the charged defect's periodic images or background. In, Ga and Zn count as bonded to O within 2.65, 2.35 and 2.5 Å, and to H within 2.45, 2.2 and 2.25, and H to O within 1.3.", "film's_making": "The film is modelled by 8 cubic, periodic and stoichiometric cells of 162 atoms, with no surface and no hydrogen of their own. A learned potential cooled each from a melt, at 10 K/ps from 1,900 to 700 K, at no pressure. r²SCAN relaxed the cells to zero pressure, though a cube keeps a shear stress of about 1 GPa, and aged them: it put a vacancy (neutral, and +2) or a proton at each O, or a hydride beside each metal atom, relaxed, undid that and relaxed again, and kept any form that was over 0.04 eV lower with no O–O or metal–metal bond. A wider search can still find lower ones. A sputtered or ALD film isn't made so, and its structure may differ.", "known_errors": "At three sites in r²SCAN with a whole hole, a 3×3×3 mesh in place of the four k-points changed the cross-section by 1% on average, and moved the edge and peaks by at most 0.1 eV, though a faint peak can come or go. No larger cell was tried, and no second code has repeated a spectrum.", "lab_check": "Six measured peaks of crystalline β-Ga₂O₃, In₂O₃ and Mg(OH)₂ were compared with our nearest ones. On the scale that we had fixed beforehand, from the highest peaks of ZnO and MgO, r²SCAN's with a whole hole were 1.0 eV off on average, or 30% of the peaks' spacing, which misses our bar of 15%. That matched different peaks of MgO, so after seeing the spectra we set the scale here on ZnO alone. On it the miss is 0.5 eV (15%) with a whole hole in either functional, which is no fresh test. Half a hole does as well on the oxides, but gives no separate first peak in the hydroxide. The heights weren't checked, and we found no measured spectrum of a film like these or of a defect.", "series": "O K edges: oxygen vacancies in amorphous Ga–Zn oxide (Ga:Zn = 1:1)", "cell": {"name": "cell 2, site 155", "atoms_with_no_defect": "Ga36 Zn36 O90", "side_Å": 12.53, "film's_density_g/cm³": 5.17}, "charge": "+2", "metals_about_the_vacant_site_in_the_perfect_film": "GaZn2", "atoms_within_4_Å_of_the_defect_or_described_below,_by_their_numbers_in_this_cell,_xyz_in_Å": "the vacant site: 0.00 0.00 0.00; O 139: 1.24 0.02 -1.10; Ga 28: 0.07 1.33 -1.20; O 114: -1.22 1.63 0.26; Zn 70: 1.89 -0.80 0.55; Zn 68: -2.04 -0.04 0.86; O 136: -1.28 -1.54 1.73; O 91: 1.25 -2.05 1.88; Ga 0: 0.05 3.03 0.95; O 117: 1.49 2.31 1.77; O 112: -0.73 1.59 -2.77; O 148: 0.45 3.14 -0.87; O 130: 0.49 -3.39 -0.32; Zn 65: 2.29 -1.00 -2.43; Ga 22: -0.37 -3.18 1.38; O 145: -3.41 -0.86 -0.38; O 155: 2.99 -1.87 -0.77; O 100: 0.13 0.51 3.65; Ga 16: 1.16 -0.97 3.36; O 141: 3.52 0.24 1.07; Zn 55: -2.64 2.75 -0.61; Ga 3: 3.18 2.05 1.03; Zn 52: -2.82 -2.61 -1.08", "O": "atom 114", "is": "the most changed O within 4 Å", "neighbours_(and_how_many_O_each_metal_has)": "Zn at 1.95 Å (4 O), Ga at 1.97 Å (4 O), Zn at 2.00 Å (4 O), Ga at 2.01 Å (4 O)", "from_the_defect_Å": 2.06, "in_the_perfect_film": "Ga at 1.85 Å (4 O), Zn at 1.92 Å (4 O), Zn at 2.04 Å (5 O)", "moved_from_there_Å": 0.9, "initial-state_shift_in_r²SCAN_eV": 1.45, "of_which_the_change_from_the_perfect_film_eV": 1.52, "absorption_in_the_perfect_film": {"cross-section_in_Mb_at_every_0.5_eV_from_528_eV": {"r²SCAN, whole hole": "0.00 0.00 0.00 0.00 0.00 0.00 0.03 0.10 0.25 0.58 0.88 1.02 1.08 1.06 1.02 0.98 0.88 0.78 0.64 0.51 0.49 0.53 0.52 0.44 0.38 0.37 0.37 0.42 0.50 0.52 0.49 0.45 0.44 0.43 0.39 0.40 0.43 0.41 0.39 0.40 0.41", "r²SCAN, half a hole": "0.00 0.00 0.00 0.00 0.00 0.01 0.05 0.13 0.27 0.46 0.67 0.89 1.03 1.08 1.13 1.19 1.21 1.11 0.87 0.70 0.66 0.65 0.59 0.52 0.48 0.47 0.51 0.56 0.58 0.57 0.55 0.55 0.54 0.50 0.49 0.49 0.47 0.45 0.45 0.47 0.47", "LAK, whole hole": "0.00 0.00 0.00 0.00 0.00 0.01 0.04 0.12 0.32 0.67 0.88 0.99 1.06 1.04 1.00 0.93 0.82 0.73 0.61 0.48 0.46 0.51 0.50 0.42 0.38 0.37 0.37 0.40 0.46 0.49 0.46 0.43 0.43 0.43 0.39 0.40 0.42 0.41 0.39 0.40 0.41"}, "peaks_in_eV_(and_Mb)": {"r²SCAN, whole hole": "534.0 (1.08), 538.7 (0.54), 542.4 (0.52), 546.1 (0.43)", "r²SCAN, half a hole": "535.9 (1.21), 541.9 (0.58)", "LAK, whole hole": "534.0 (1.06), 538.7 (0.52), 542.4 (0.49), 546.1 (0.43)"}, "edge_eV": {"r²SCAN, whole hole": 531.99, "r²SCAN, half a hole": 531.95, "LAK, whole hole": 531.87}, "mean_energy_eV": {"r²SCAN, whole hole": 538.57, "r²SCAN, half a hole": 538.83, "LAK, whole hole": 538.51}}, "absorption_with_the_defect": {"cross-section_in_Mb_at_every_0.5_eV_from_528_eV": {"r²SCAN, whole hole": "0.00 0.00 0.00 0.00 0.00 0.00 0.00 0.00 0.01 0.03 0.15 0.59 1.31 1.58 1.41 1.19 1.14 1.24 1.17 1.00 0.81 0.58 0.41 0.33 0.31 0.31 0.30 0.28 0.28 0.30 0.29 0.28 0.30 0.34 0.37 0.41 0.43 0.42 0.40 0.42 0.43", "r²SCAN, half a hole": "0.00 0.00 0.00 0.00 0.00 0.00 0.00 0.00 0.02 0.07 0.20 0.49 0.89 1.25 1.30 1.16 1.31 1.54 1.58 1.55 1.33 0.91 0.59 0.49 0.45 0.41 0.38 0.37 0.36 0.33 0.32 0.34 0.37 0.41 0.44 0.48 0.47 0.44 0.46 0.47 0.45", "LAK, whole hole": "0.00 0.00 0.00 0.00 0.00 0.00 0.00 0.00 0.01 0.05 0.25 0.82 1.40 1.39 1.25 1.11 1.14 1.24 1.11 0.93 0.76 0.54 0.38 0.31 0.30 0.30 0.29 0.26 0.27 0.28 0.27 0.27 0.30 0.34 0.38 0.41 0.43 0.41 0.39 0.41 0.42"}, "peaks_in_eV_(and_Mb)": {"r²SCAN, whole hole": "534.4 (1.58), 536.6 (1.25)", "r²SCAN, half a hole": "534.8 (1.33), 536.9 (1.58)", "LAK, whole hole": "534.2 (1.45), 536.5 (1.24), 546.0 (0.43)"}, "edge_eV": {"r²SCAN, whole hole": 533.17, "r²SCAN, half a hole": 533.11, "LAK, whole hole": 533.0}, "mean_energy_eV": {"r²SCAN, whole hole": 538.49, "r²SCAN, half a hole": 538.79, "LAK, whole hole": 538.43}}, "change_from_the_perfect_film_eV": {"edge": {"r²SCAN, whole hole": 1.18, "r²SCAN, half a hole": 1.16, "LAK, whole hole": 1.13}, "mean energy": {"r²SCAN, whole hole": -0.08, "r²SCAN, half a hole": -0.04, "LAK, whole hole": -0.08}}, "run_times": ["r²SCAN ground state, with core levels and field gradients, in VASP, 2 runs (161 to 162 atoms): 393 to 400 s each on 16 vCPUs (AMD EPYC, Intel Xeon).", "r²SCAN single point with a core hole, and its absorption at that density, in VASP, 2 runs (161 to 162 atoms): 1,180 to 1,685 s each on 16 vCPUs (AMD EPYC, Intel Xeon).", "r²SCAN single point with half a core hole, and its absorption at that density, in VASP, 2 runs (161 to 162 atoms): 1,638 to 1,742 s each on 16 vCPUs (AMD EPYC).", "LAK single point with a core hole, and its absorption at that density, in VASP, 2 runs (161 to 162 atoms): 1,620 to 1,919 s each on 16 vCPUs (AMD EPYC, Intel Xeon).", "LAK ground state, with core levels and field gradients, in VASP, 2 runs (161 to 162 atoms): 536 to 789 s each on 16 vCPUs (AMD EPYC, Intel Xeon)."]}